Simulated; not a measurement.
{"formula": "Ca2ZnBiAs", "space_group": "P2_1/m", "property": "lattice thermal conductivity", "of": {"temperature_K": 600}, "method": {"name": "the phonons' Boltzmann equation with three-phonon, four-phonon and isotope scattering, and wave-like tunnelling between branches, on forces from r²SCAN+rVV10", "program": "The DFT code, phono3py 4.13 and FourPhonon 1.3, with our own scripts for the force constants", "known_error": "In our tests near 300 K, some in PBEsol, crystals that were too anharmonic for this method or had imaginary modes came out at 0.3 to 4 times the measured value."}, "notes": ["The crystal is taken as perfectly ordered, and any mixing of its elements on one kind of site, as in a solid solution, would usually lower the conductivity, and greatly if their masses differ widely.", "Wavevectors q are in the reciprocal axes of the conventional cell.", "The vibrations are calculated without spin–orbit coupling, which can shift them with such heavy atoms.", "The remaining notes are on the crystal's structure and ground state.", "Without spin–orbit coupling, the gap in r²SCAN+rVV10 of a compound of Pb, Bi or Po can be far wider than the real one, as it is in PbTe and Bi₂Te₃.", "With spin–orbit coupling a gap in r²SCAN+rVV10 is usually too narrow, so it needn't be nearer the real one than the gap without."], "caution": "Some of these results are doubtful; see the notes after them.", "structure": {"cell": {"a": 7.471, "b": 4.366, "c": 8.913, "beta": 105.8}, "sites": [["Ca", "2e", 0.1857, 0.25, 0.3964], ["Ca", "2e", 0.2244, 0.25, 0.9764], ["Zn", "2e", 0.511, 0.25, 0.7321], ["Bi", "2e", 0.7073, 0.25, 0.302], ["As", "2e", 0.8354, 0.25, 0.8213]], "relaxed_in": "r²SCAN+rVV10", "starting_structure": "a calculated one from the Alexandria database"}, "values": {"conductivity_W_per_m_K": null}, "ground_state": {"method": "r²SCAN+rVV10", "program": "dft", "energy_above_hull_meV_per_atom": 63, "magnetic_order": "none"}, "notes_on_the_results": {"notes": ["The conductivity isn't settled, since in displacements as large as thermal motion's at 600 K the cubic forces are 31.0% of the harmonic ones, and we trust force constants of the lattice at rest only up to 30%. Its phonons' widths are on average 5.8% of their frequencies. The fitted force constants give no imaginary phonon.", "The solution itself came to 0.81 W/(m K), as a mean over directions. That and the figures below may be far off, and count as no values. In our tests, crystals that were too anharmonic mostly came out at 0.4 to 0.9 times their measured conductivities, but CuI at 4 times. The force constants were fitted to the forces in 142 randomly displaced supercells, with Born charges found by perturbation theory with r²SCAN.", "By direction, the solution came to 0.68 W/(m K) along a, 1.25 along b and 0.48 along c, and its principal values are 0.48, 0.71 and 1.25. The lowest lies 4° from c.", "The heat capacity is 1.47 MJ/(m³ K). In displacements as large as classical thermal motion's, the cubic forces are 31% of the harmonic ones. The strongest bonds set that figure, which says little of a loosely held atom. Over all the modes, most of which carry little heat, the phonons' widths are on average 5.8% of their frequencies. Four-phonon collisions make 18% of the scattering of those that carry the heat.", "Half of the heat is carried by phonons below 29 cm⁻¹, and nine tenths below 96, in a spectrum that reaches 286 and whose widest gap runs from 226 to 266. Half is carried by free paths of over 11 nm, in modes that hold 0.81% of the heat capacity. Half is carried by phonons that are faster than 1.8 km/s, and half by those that live longer than 6.2 ps. These medians follow whichever modes still carry the heat, so more scattering can raise them. Those figures are of the mean over directions. In the worst one, half of the heat is carried by modes that hold 0.43% of the heat capacity, and the carriers' velocities have a median component that way of 1.1 km/s, and their lifetimes a median of 5.9 ps. In the best, those are 0.61%, 1.6 km/s and 5.4 ps.", "By frequency, in steps of 20 cm⁻¹ from zero, the shares of the heat are 24, 40, 15, 6, 5, 4, 1 and 1%, with 5% above 160. By branch, counted from the lowest at each wavevector, the first 6 carry 23, 24, 22, 4, 5 and 3%, and the other 24 together 19%.", "These are the 8 modes with the largest shares of the heat on this mesh of 945 wavevectors, each with its number of equivalent wavevectors, its frequency, speed and lifetime, and their joint share: branch 3 at q = (0, 1/15, 0), ×2, 22 cm⁻¹, 4.2 km/s, 41 ps, 6.3%; branch 2 at q = (1/9, 0, 0), ×2, 12 cm⁻¹, 2.2 km/s, 100 ps, 3.9%; branch 3 at q = (1/9, 1/15, 0), ×4, 28 cm⁻¹, 3.7 km/s, 18 ps, 3.7%; branch 2 at q = (0, 1/15, 0), ×2, 12 cm⁻¹, 2.3 km/s, 39 ps, 1.7%; branch 3 at q = (1/9, 1/15, −1/7), ×4, 29 cm⁻¹, 3.6 km/s, 8.8 ps, 1.7%; branch 3 at q = (0, 1/15, 1/7), ×4, 28 cm⁻¹, 3.5 km/s, 8.1 ps, 1.5%; branch 2 at q = (0, 1/15, 1/7), ×4, 16 cm⁻¹, 1.9 km/s, 26 ps, 1.5%; branch 1 at q = (1/9, 1/15, −1/7), ×4, 14 cm⁻¹, 1.7 km/s, 33 ps, 1.5%. The modes nearest Γ also stand for the longer waves that the mesh misses, so their shares, and those of the lowest frequencies, depend on the mesh. The four-phonon rates are sampled at random, so the lifetime and share of a mode that is scattered mostly that way can be far off.", "It would be 19% higher without four-phonon scattering, the same with one isotope of each element, and 1% lower by relaxation times, which treat every collision as resisting the flow. Tunnelling between modes gives 18% of it, or 0.15 W/(m K), which is left out of the shares of the heat above. Our own correction for the longest sound waves, which phono3py's mesh samples poorly, gives 11% of the conductivity. In grains of 100 nm, whose walls scatter every phonon, it is 0.67 W/(m K), or 83% as much. That includes 0.15 W/(m K) of tunnelling, which was calculated again with the walls' scattering added to the modes' widths. Of the heat in those grains, tunnelling aside, half is carried below 36 cm⁻¹ and nine tenths below 108, and the lowest three branches carry 62%. With tunnelling, the conductivity within such a grain is 0.55 W/(m K) along a, 1.03 along b and 0.42 along c. Tunnelling isn't calculated again for the mean values without four-phonon scattering and with one isotope of each element, but is held at 0.15 W/(m K).", "By the fitted force constants, the lowest optical mode at Γ is 35 cm⁻¹, with 62% of its kinetic energy on Bi, 20% on As and 13% on Ca; and the lowest mode of the waves that double the cell, at q = (1/2, 0, 0), is 18 cm⁻¹, moving the atoms mostly along c, with 61% of its kinetic energy on Bi, 19% on As and 17% on Ca. Under 40 cm⁻¹ the fit can be off by tens of cm⁻¹, and can hide a weak instability. A mode can be low because its atoms are heavy, so these shares needn't show which atom is held most loosely.", "At 600 K its phonons are strongly damped. Heat then also shifts their frequencies, which is left out, and can change the value by a third or more.", "A separate calculation of its harmonic spectrum, by frozen waves, found no imaginary mode at its own wavevectors."]}, "run_times": {"this_property": ["Drawing of randomly displaced supercells: 1 s on 4 vCPUs (AMD EPYC).", "r²SCAN+rVV10 single point, 146 runs: from 7 s (30 atoms, 8 k-points) to 32 s (50 atoms, 9 k-points) on 16 vCPUs, summing to 34 min.", "r²SCAN DFPT permittivity and Born charges with their ground state (10 atoms, 140 k-points, further k-points of its own for the field's response): 3.4 min on 16 vCPUs (AMD EPYC).", "phono3py and FourPhonon, phonon Boltzmann transport with three-phonon scattering and randomly sampled four-phonon processes, after a fit of force constants to given forces (10 atoms, 945 three-phonon q-points): 11 min on 16 vCPUs (AMD EPYC).", "Together these used 13 vCPU-hours."]}}